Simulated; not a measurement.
{"formula": "FeIn2AlO6", "space_group": "R3", "property": "altermagnetism and spin splitting", "method": {"name": "r²SCAN+U (U = 2.5 eV on Fe)", "program": "dft", "known_error": "Its classing of a given order agreed with a second analysis for all 137 antiferromagnets in our tests, so it is as sure as the calculated order and structure."}, "notes": ["The remaining notes are on the crystal's structure and ground state.", "In our tests on oxides, the gap in r²SCAN with a U missed measured ones by 0.5 eV on average, and was about as often too wide as too narrow.", "r²SCAN+U can choose the wrong magnetic order, or give one to a crystal that really has none."], "values": {"is_altermagnet": false, "largest_spin_moment_within_a_sphere_μB": 3.98}, "structure": {"cell": {"a": 5.222, "c": 13.735}, "sites": [["Fe", "3a", 0, 0, 0], ["In", "3a", 0, 0, 0.2173], ["In", "3a", 0, 0, 0.7218], ["Al", "3a", 0, 0, 0.5046], ["O", "9b", 0.0031, 0.3854, 0.77], ["O", "9b", 0.0255, 0.6292, 0.2655]], "relaxed_in": "r²SCAN+U (U = 2.5 eV on Fe)", "starting_structure": "a calculated one from the Alexandria database"}, "ground_state": {"method": "r²SCAN+U", "program": "dft", "energy_above_hull_meV_per_atom": 60, "magnetic_order": "antiferromagnetic"}, "notes_on_the_results": {"notes": ["In the calculated order, spins are opposed in 2/3 of the Fe–Fe pairs at 5.22 Å and in 2/3 at 5.48 Å. The real crystal's pattern can be another.", "It isn't an altermagnet, since a translation takes one spin's atoms to the other's, which makes the two spins' bands the same at every k-point. None of the orders that were searched is one."]}}